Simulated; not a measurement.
{"formula": "Hf5Si3", "space_group": "I4/mcm", "property": "orbital make-up of the electronic states", "method": {"name": "r²SCAN, with Löwdin's projections of the states", "program": "our DFT code", "known_error": "In our tests on 61 crystals, our DFT code and VASP agreed within 0.05 eV on a centre and 1 point on a share nine times in ten, but another choice of orbitals often changes a share by 10 to 60% of itself, and typically moves a centre by 0.1 eV, or by 0.3 for an early metal's d and 0.7 for a metal's p."}, "notes": ["Our DFT code projects the states on free atoms' orbitals, made orthogonal by Löwdin's method, and our own script averages over energy, so counts and shares are approximate.", "A shell's centre is the mean energy of the middle 80% of its filled states, over all its element's atoms, and its marks are the means around their 10% and 90% points. Its count includes its share of the bonds, so a formally empty shell has one too.", "Energies are from the Fermi level, and states are counted down to −17 eV. A shell may have gaps between its marks, so its centre is a mean and needn't be a level. Weight in a distant band can pull a mark far out, and the centre too.", "Densities of states are of both spins, and are converged to about 5%, except beside narrow peaks and in dips. Those at the Fermi level are averaged over about 0.1 eV, so beside a steep edge they take in its tail.", "The rest of the states lies in shells that aren't named, such as most elements' outer s, or in no orbital, as between the atoms. Most metals' empty p shells aren't projected on, so their neighbours' counts and shares take in part of that weight.", "These states are calculated without spin–orbit coupling, which would split Hf 5d."], "values": {"filled_shells": {"Hf 5d": {"electrons_per_atom": 3.2, "centre_eV": -1.89, "lower_mark_eV": -6.0, "upper_mark_eV": -0.3}, "Si 3p": {"electrons_per_atom": 3.0, "centre_eV": -3.11, "lower_mark_eV": -5.7, "upper_mark_eV": -1.4}}, "states_at_the_fermi_level_per_eV_per_atom": 0.95, "mean_states_per_eV_per_atom_in_ranges_from_the_fermi_level": {"−1.5 to 0 eV": 0.79, "−0.3 to 0 eV": 0.9, "0 to 0.3 eV": 0.7, "0 to 1.5 eV": 0.39}, "shares_at_the_fermi_level_percent": {"Hf 5d": 84, "Si 3p": 8, "the rest": 9}, "states_at_the_fermi_level_per_eV_per_atom_of_its_element": {"Hf 5d": 1.27, "Si 3p": 0.19}}, "structure": {"cell": {"a": 6.871, "c": 12.367}, "sites": [["Hf", "4c", 0, 0, 0], ["Hf", "16l", 0.1635, 0.6635, 0.149], ["Si", "4a", 0, 0, 0.25], ["Si", "8h", 0.37, 0.87, 0]], "relaxed_in": "r²SCAN", "starting_structure": "a calculated one from the Alexandria database"}, "ground_state": {"method": "r²SCAN", "program": "our DFT code", "energy_above_hull_meV_per_atom": 79, "magnetic_order": "none"}, "notes_on_the_results": {"notes": ["Within 1.5 eV of the Fermi level the density of states, per eV and atom and averaged over about 0.1 eV, is highest (1.30) at −0.55 eV. It stays above half of that from −0.72 to +0.18 eV. Within 1.5 eV of the Fermi level it is lowest (0.15) at +1.05 eV.", "The remaining notes are on the crystal's structure and ground state.", "Another structure of this formula, one from the Materials Project in space group P6_3/mcm, lies 41 meV per atom below the crystal."]}, "run_times": {"this_property": ["Our DFT code, r²SCAN single point with density of states (16 atoms, 6×6×6 k-mesh, 11×11×11 k-mesh for the density of states): 57 s on 16 vCPUs (Intel Xeon)."]}}